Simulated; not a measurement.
{"formula": "CsAg3Se2", "space_group": "C2/m", "property": "surface energy and band edges", "of": {"face": "(0 0 1)", "termination": "Cs, with Se at 1.51 Å beneath it as cut"}, "method": {"name": "r²SCAN+rVV10 on a slab, with HSE06 for the band edges that are marked so", "program": "dft", "known_error": "In our tests on ten faces, ionisation energies were on average 0.4 eV off in HSE06 and 0.8 in r²SCAN, and up to 1.1 and 1.7 too low (MgO), and seven faces' affinities 0.3 and 0.4 eV off on average, and up to 0.9 and 1.2; the surface energy is untested."}, "notes": ["The cut breaks 16.5 Cs–Se (3.61 to 3.73 Å) bonds per nm², for the two new faces together.", "The slab is bare and stoichiometric. A learned potential (PET-OMat) chose its cut and starting positions, from which r²SCAN+rVV10 relaxed it, with its middle held. A reconstruction may have been missed.", "The remaining notes are on the crystal's structure and ground state.", "r²SCAN+rVV10 puts Cu's and Ag's filled d levels too high, so such a compound's gap is typically 0.6 to 1.1 eV too narrow, and can close."], "structure": {"cell": {"a": 16.583, "b": 4.377, "c": 9.137, "beta": 112.23}, "sites": [["Cs", "4i", 0.138, 0, 0.0459], ["Ag", "4i", 0.0573, 0, 0.4051], ["Ag", "4i", 0.3112, 0, 0.5573], ["Ag", "4i", 0.4128, 0, 0.3638], ["Se", "4i", 0.1948, 0, 0.6879], ["Se", "4i", 0.4767, 0, 0.776]], "relaxed_in": "r²SCAN+rVV10", "starting_structure": "a measured one from the Crystallography Open Database", "slab": {"atoms": 36, "thickness_A": 25.4, "surface_cell": {"a": 4.38, "b": 8.58, "gamma": 104.8}}}, "values": {"surface_energy_J_per_m2": 0.38, "ionisation_energy_eV": 2.5, "electron_affinity_eV": 2.02, "ionisation_energy_hse06_eV": 2.79, "electron_affinity_hse06_eV": 1.82, "gap_at_face_eV": 0.48, "tensile_surface_stress_averaged_over_directions_N_per_m": 0.2, "outer_atoms_move_out_from_slab_middle_A": {"Cs": -0.3}}, "ground_state": {"method": "r²SCAN+rVV10", "program": "dft", "energy_above_hull_meV_per_atom": 0, "magnetic_order": "none"}, "run_times": {"this_property": ["The learned potential PET-OMat, first guess at the structure, which DFT may not use (12 atoms): 11 s on 4 vCPUs (Intel Xeon).", "The learned potential PET-OMat, screening and relaxations of candidate slabs, 4 runs (at most 128 atoms): from 40 s (1 face) to 9.7 min (16 faces) on 16 vCPUs, summing to 14 min.", "r²SCAN+rVV10 relaxation in a fixed cell, 6 runs (cell with vacuum): from 28 s (24 atoms, 18 k-points, 5 steps) to 2.2 min (96 atoms, 6 k-points, 6 steps) on 16 vCPUs (AMD EPYC), summing to 5.6 min.", "r²SCAN+rVV10 single point, 10 runs: from 11 s (12 atoms, 128 k-points) to 1.9 min (96 atoms, 8 k-points, cell with vacuum) on 16 vCPUs, summing to 6.0 min.", "r²SCAN+rVV10 single point, 2 runs (24 atoms, 8 k-points, cell with vacuum): 34 to 53 s each on 4 vCPUs (AMD EPYC).", "r²SCAN+rVV10 single point with band energies, 3 runs (cell with vacuum): from 57 s (36 atoms, 21 k-points, bands at 24 k-points) to 5.9 min (96 atoms, 8 k-points, bands at 14 k-points) on 16 vCPUs (AMD EPYC), summing to 8.1 min.", "r²SCAN+rVV10 single point with band energies, 2 runs (12 atoms, bands at 1 k-point): 9 s (60 k-points) and 11 s (80 k-points) on 4 vCPUs (AMD EPYC).", "HSE06 single point with band energies (12 atoms, 60 k-points, bands at 1 k-point): 33 s on 16 vCPUs (AMD EPYC).", "HSE06 single point (12 atoms, 60 k-points): 3.4 min on 16 vCPUs (Intel Xeon).", "HSE06 single point, 3 runs (cell with vacuum): from 70 s (24 atoms, 8 k-points) to 6.2 min (60 atoms, 4 k-points) on 16 vCPUs (AMD EPYC), summing to 9.1 min.", "Together these used 13 vCPU-hours.", "These runs were for 3 cuts of its faces together."]}}